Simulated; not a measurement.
{"formula": "ScHf4Zr3N8", "space_group": "R-3m", "property": "Bader charges", "method": {"name": "r²SCAN, with Bader's analysis of the density", "program": "our DFT code", "known_error": "In our tests on over 100 crystals, our DFT code's and VASP's mean charges of an element differed by 0.01 e in the median, and by about 0.3 e at most, in perchlorates, where our DFT code's match a calculation with all the electrons."}, "notes": ["Sites are numbered by element in the order of the structure's list, and are given only where an element's atoms differ by 0.05 e or more.", "A Bader charge is not an oxidation state: in a salt it's usually smaller, and in an alloy it also counts how the atoms share the space.", "Our own script averages the atoms' charges, and gives any maximum of the density on a bond between two like atoms of a non-metal or metalloid to those atoms.", "Electrons between the atoms, as in an electride, count as an atom's unless the density has a maximum there.", "The values leave out spin–orbit coupling."], "values": {"mean_charges_e": {"Sc": 1.74, "Hf": 2.12, "Zr": 1.91, "N": -1.99}, "charges_of_unlike_sites_e": {"Hf1": 2.06, "Hf2": 2.13}, "mean_basin_volumes_Å3": {"Sc": 9.0, "Hf": 10.9, "Zr": 11.7, "N": 12.5}}, "structure": {"cell": {"a": 6.425, "c": 15.762}, "sites": [["Sc", "3a", 0, 0, 0], ["Hf", "3b", 0, 0, 0.5], ["Hf", "9d", 0.5, 0, 0.5], ["Zr", "9e", 0.5, 0, 0], ["N", "6c", 0, 0, 0.2464], ["N", "18h", 0.1649, 0.8351, 0.0859]], "relaxed_in": "r²SCAN", "starting_structure": "a calculated one from the Alexandria database"}, "ground_state": {"method": "r²SCAN", "program": "our DFT code", "energy_above_hull_meV_per_atom": 37, "magnetic_order": "none"}, "run_times": {"this_property": ["Our DFT code, r²SCAN single point with Bader charges (16 atoms, 11×11×11 k-mesh): 17 s on 16 vCPUs (AMD EPYC)."]}}